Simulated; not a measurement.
{"formula": "CuInSnSe4", "space_group": "I-4", "property": "phonon spectrum", "method": {"name": "harmonic phonons by finite displacements in r²SCAN+rVV10", "program": "The DFT code for the forces and phonopy 4.13 for the interpolation, with our own scripts for the force constants and sums", "known_error": "In our tests of r²SCAN on insulators without moments, the highest optical frequency at Γ, without any longitudinal shift, was typically 1.3% from the measured one (91 crystals) and the entropy at 298 K 1.2% (62), with nine in ten within about 6 and 4%, but one soft polar mode was 30% too low."}, "notes": ["The force constants are from frozen waves at 4 distinct wavevectors, on a superlattice that is at least 11 Å across.", "The LO–TO splitting is from Born charges and ε∞ found by perturbation theory with r²SCAN.", "The optical frequencies at Γ are without the shift of the longitudinal modes.", "The sums over the modes are given whether or not the crystal survives to each temperature, and leave out anharmonicity and thermal expansion.", "An instability between the calculated wavevectors could be missed, as could a weak one to a uniform strain.", "The Debye temperature is that of a Debye spectrum with the same mean frequency, and can lie far from the usual one, which rests on the sound waves.", "The dispersion's lines are in the reciprocal axes of the conventional cell, and run from Γ up to the wave that doubles the primitive cell. A point with * is interpolated, which is least sure for the lowest branches, and can make a real mode imaginary. At ζ = 0 the longitudinal modes have their shift for that direction.", "Wavevectors q are in the reciprocal axes of the conventional cell.", "The values leave out spin–orbit coupling.", "The remaining notes are on the crystal's structure and ground state.", "r²SCAN+rVV10 puts Cu's and Ag's filled d levels too high, so such a compound's gap is typically 0.6 to 1.1 eV too narrow, and can close."], "structure": {"cell": {"a": 5.715, "c": 11.284}, "sites": [["Cu", "2a", 0, 0, 0], ["In", "2b", 0, 0, 0.5], ["Sn", "2c", 0, 0.5, 0.25], ["Se", "8g", 0.2154, 0.2548, 0.8693]], "relaxed_in": "r²SCAN+rVV10", "starting_structure": "a calculated one from the Materials Project"}, "values": {"has_imaginary_modes": false, "highest_frequency_cm-1": 238, "optical_frequencies_at_gamma_cm-1": [63, 63, 75, 77, 77, 109, 132, 162, 162, 173, 175, 191, 203, 203, 211, 219, 229, 229], "highest_longitudinal_frequency_at_gamma_cm-1": 238, "frequencies_at_zone_boundary_cm-1": {"q = (1/2, 1/2, 0)": [34, 44, 48, 50, 54, 64, 76, 79, 107, 145, 159, 163, 166, 183, 193, 203, 209, 211, 220, 231, 234], "q = (1/2, 0, 1/2)": [38, 50, 58, 63, 66, 68, 75, 81, 97, 136, 151, 164, 173, 178, 186, 203, 212, 216, 219, 233, 237], "q = (0, 0, 1)": [48, 48, 54, 54, 64, 68, 68, 76, 86, 127, 162, 162, 173, 187, 190, 204, 204, 218, 228, 234, 234]}, "dispersion_cm-1": {"(ζ, 0, 0)": {"ζ = 0": [0, 0, 0, 63, 64, 75, 77, 78, 109, 132, 162, 164, 173, 175, 191, 203, 211, 213, 219, 229, 238], "ζ = 1/4*": [28, 32, 38, 62, 65, 69, 76, 80, 105, 132, 160, 164, 173, 174, 189, 202, 213, 214, 219, 231, 237], "ζ = 1/2*": [43, 49, 53, 58, 69, 71, 76, 78, 97, 136, 151, 165, 173, 176, 186, 203, 213, 216, 220, 233, 237], "ζ = 3/4*": [49, 51, 54, 59, 65, 67, 71, 79, 89, 131, 157, 163, 172, 183, 186, 204, 210, 215, 223, 234, 236], "ζ = 1": [48, 48, 54, 54, 64, 68, 68, 76, 86, 127, 162, 162, 173, 187, 190, 204, 204, 218, 228, 234, 234]}, "(ζ, ζ, 0)": {"ζ = 0": [0, 0, 0, 63, 64, 75, 77, 78, 109, 132, 162, 164, 173, 175, 191, 203, 211, 213, 219, 229, 238], "ζ = 1/8*": [16, 23, 32, 63, 66, 67, 76, 80, 107, 132, 161, 164, 172, 175, 190, 204, 210, 214, 220, 230, 237], "ζ = 1/4*": [30, 44, 50, 57, 63, 65, 77, 77, 104, 135, 160, 164, 169, 179, 188, 205, 208, 216, 219, 231, 235], "ζ = 3/8*": [36, 48, 49, 55, 58, 64, 71, 80, 105, 141, 160, 164, 165, 182, 189, 205, 209, 214, 218, 232, 234], "ζ = 1/2": [34, 44, 48, 50, 54, 64, 76, 79, 107, 145, 159, 163, 166, 183, 193, 203, 209, 211, 220, 231, 234]}, "(0, 0, ζ)": {"ζ = 0": [0, 0, 0, 63, 63, 77, 77, 77, 111, 132, 162, 162, 175, 178, 191, 203, 203, 219, 229, 229, 231], "ζ = 1/4*": [15, 15, 25, 62, 62, 75, 76, 76, 108, 133, 162, 162, 176, 177, 191, 203, 203, 220, 230, 230, 230], "ζ = 1/2*": [29, 29, 47, 61, 61, 71, 73, 73, 101, 132, 162, 162, 174, 180, 191, 204, 204, 220, 229, 231, 231], "ζ = 3/4*": [41, 41, 57, 57, 65, 66, 70, 70, 92, 129, 162, 162, 173, 185, 190, 204, 204, 218, 228, 233, 233], "ζ = 1": [48, 48, 54, 54, 64, 68, 68, 76, 86, 127, 162, 162, 173, 187, 190, 204, 204, 218, 228, 234, 234]}}, "density_of_states": {"bin_width_cm-1": 20, "percent_of_modes": [0, 4, 13, 20, 2, 3, 4, 5, 13, 7, 17, 11]}, "mean_frequency_cm-1": 137, "mean_frequency_by_element_cm-1": {"Cu": 118, "In": 124, "Sn": 140, "Se": 145}, "debye_temperature_of_the_mean_frequency_K": 264, "widest_gap_cm-1": 16, "branch_groups": [{"branches": 9, "range_cm-1": [0, 111], "kinetic_energy_percent": {"Se": 48, "In": 19, "Sn": 18, "Cu": 16}}, {"branches": 6, "range_cm-1": [127, 194], "kinetic_energy_percent": {"Se": 69, "Cu": 26}}, {"branches": 6, "range_cm-1": [202, 238], "kinetic_energy_percent": {"Se": 60, "Sn": 22, "In": 18}}], "zero_point_energy_meV_per_atom": 25.6, "vibrational_free_energy_meV_per_atom": {"50 K": 24, "100 K": 18, "200 K": -6, "298 K": -43, "600 K": -197, "1000 K": -461}, "vibrational_entropy_J_per_K_mol_atoms": {"50 K": 6.6, "100 K": 16.3, "200 K": 30.5, "298 K": 39.8, "600 K": 56.9, "1000 K": 69.5}, "isochoric_heat_capacity_J_per_K_mol_atoms": {"50 K": 10.0, "100 K": 17.7, "200 K": 22.6, "298 K": 23.8, "600 K": 24.7, "1000 K": 24.8}, "isochoric_specific_heat_at_298_K_J_per_g_K": 0.272, "mean_on_site_force_constant_N_per_m": {"Cu": 63, "In": 139, "Sn": 183, "Se": 119}, "rms_displacement_along_one_axis_at_298_K_Å": {"Cu": 0.141, "In": 0.117, "Sn": 0.113, "Se": 0.117}, "rms_displacement_along_one_axis_at_0_K_Å": {"Cu": 0.055, "In": 0.042, "Sn": 0.04, "Se": 0.045}, "rms_displacement_by_axis_at_298_K_Å": {"Cu": {"c": 0.136, "perpendicular to c": 0.143}, "In": {"c": 0.119, "perpendicular to c": 0.116}, "Sn": {"c": 0.101, "perpendicular to c": 0.119}, "Se": {"c": 0.119, "perpendicular to c": 0.115}}}, "ground_state": {"method": "r²SCAN+rVV10", "program": "dft", "energy_above_hull_meV_per_atom": 14, "magnetic_order": "none"}, "notes_on_the_results": {"notes": ["The zone's boundary is listed only where a wave doubles the cell. The softest mode there has 45% of its kinetic energy on Se, 26% on Sn and 20% on In."]}, "run_times": {"this_property": ["r²SCAN+rVV10 single point (7 atoms, 288 k-points): 27 s on 4 vCPUs (AMD EPYC).", "r²SCAN+rVV10 single point, 50 runs: from 13 s (7 atoms, 288 k-points) to 41 s (14 atoms, 144 k-points) on 16 vCPUs (AMD EPYC), summing to 21 min.", "r²SCAN DFPT permittivity and Born charges with their ground state (7 atoms, 200 k-points, further k-points of its own for the field's response): 84 s on 4 vCPUs (AMD EPYC 9R45).", "phonopy, phonon spectrum and thermal properties from given force constants (7 atoms): 3 s on 4 vCPUs (AMD EPYC).", "phonopy, phonon density of states from given force constants (7 atoms): 3 s on 4 vCPUs (AMD EPYC).", "phonopy, phonon dispersion from given force constants (7 atoms): 2 s on 4 vCPUs (AMD EPYC).", "Together these used 5.8 vCPU-hours."]}}